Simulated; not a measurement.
{"formula": "BiSbO4", "space_group": "C2/c", "property": "electric field gradients and quadrupole couplings", "method": {"name": "r²SCAN", "program": "dft", "known_error": "In our tests on 74 crystals, 83 quadrupole couplings of various elements lay typically 10% from the measured ones, and within 25% four times in five, though small ones can be far off."}, "notes": ["The gradients are for atoms at rest. Vzz is the tensor's principal value of largest size. A coupling is the size of eQVzz/h, for the isotope's tabulated quadrupole moment Q (Stone, IAEA, INDC(NDS)-0833, 2021, and for Bi arXiv:2503.19488). A site's number counts its element's sites in the structure's order. The gradients are calculated with harder PAW data than usual, which can change the gradients at elements other than Bi by about a tenth.", "Spin–orbit coupling is left out, which can move the gradients at and beside Bi and Sb. In our tests it moved some heavy elements' by next to nothing, and Bi's in Bi₂Se₃ by over half.", "The remaining notes are on the crystal's structure and ground state.", "With spin–orbit coupling a gap in r²SCAN is usually too narrow, so it needn't be nearer the real one than the gap without."], "caution": "Some of these results are doubtful; see the notes after them.", "values": {"sites": {"Bi": {"Vzz_1e21_V_per_m2": -48.5, "asymmetry": 0.09, "Vzz_axis": "along b", "isotope": "209Bi", "quadrupole_coupling_size_MHz": 495, "highest_NQR_line_MHz": 82.5}, "Sb": {"Vzz_1e21_V_per_m2": -3.88, "asymmetry": 0.34, "isotope": "121Sb", "quadrupole_coupling_size_MHz": 50.9, "highest_NQR_line_MHz": 15.0}, "O1": {"Vzz_1e21_V_per_m2": -9.47, "asymmetry": 0.81, "isotope": "17O", "quadrupole_coupling_size_MHz": 5.86, "highest_NQR_line_MHz": 1.6}, "O2": {"Vzz_1e21_V_per_m2": 10.8, "asymmetry": 0.63, "isotope": "17O", "quadrupole_coupling_size_MHz": 6.69, "highest_NQR_line_MHz": 1.88}}}, "structure": {"cell": {"a": 12.055, "b": 4.917, "c": 5.508, "beta": 104.95}, "sites": [["Bi", "4e", 0, 0.2379, 0.25], ["Sb", "4c", 0.25, 0.25, 0], ["O", "8f", 0.0963, 0.0921, 0.9614], ["O", "8f", 0.1879, 0.46, 0.6829]], "relaxed_in": "r²SCAN", "starting_structure": "a measured one from the Crystallography Open Database"}, "ground_state": {"method": "r²SCAN", "program": "dft", "energy_above_hull_meV_per_atom": 0, "magnetic_order": "none"}, "notes_on_the_results": {"notes": ["By Löwdin's projections, Bi's p orbital along the axis of Vzz holds 0.64 electrons, and the two across it 0.49 each on average. These counts move charge from anions to cations, so they compare only between sites with like neighbours, and to about 0.03 electron. So small an imbalance says little about the gradient.", "Where the asymmetry is near 1, Vzz's sign and axis say little.", "The remaining notes are on the crystal's structure and ground state.", "Without spin–orbit coupling, a wide gap in r²SCAN of an oxide of Bi is typically within about 10% of the measured edge of absorption."]}, "run_times": {"this_property": ["r²SCAN single point with electric field gradients (12 atoms, 240 k-points, 800 eV cutoff): 51 s on 4 vCPUs (AMD EPYC).", "r²SCAN single point (12 atoms, 240 k-points): 14 s on 4 vCPUs (AMD EPYC).", "Together these used 4.3 vCPU-minutes."]}}